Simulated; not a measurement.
{"formula": "Hf3ZrSi4", "space_group": "Pm", "property": "electric field gradients and quadrupole couplings", "method": {"name": "r²SCAN", "program": "dft", "known_error": "In our tests on 74 crystals, 83 quadrupole couplings of various elements lay typically 10% from the measured ones, and within 25% four times in five, though small ones can be far off."}, "notes": ["The gradients are for atoms at rest. Vzz is the tensor's principal value of largest size. A coupling is the size of eQVzz/h, for the isotope's tabulated quadrupole moment Q (Stone, IAEA, INDC(NDS)-0833, 2021). A site's number counts its element's sites in the structure's order.", "Spin–orbit coupling is left out, which can move the gradients at and beside Hf. In our tests it moved some heavy elements' by next to nothing, and Bi's in Bi₂Se₃ by over half."], "caution": "Some of these results are doubtful; see the notes after them.", "values": {"sites": {"Hf1": {"Vzz_1e21_V_per_m2": -3.9, "asymmetry": 0.5, "Vzz_axis": "towards a neighbouring Si", "isotope": "177Hf", "quadrupole_coupling_size_MHz": 318, "highest_NQR_line_MHz": 66.3}, "Hf2": {"Vzz_1e21_V_per_m2": -3.97, "asymmetry": 0.39, "Vzz_axis": "towards a neighbouring Si", "isotope": "177Hf", "quadrupole_coupling_size_MHz": 323, "highest_NQR_line_MHz": 68.3}, "Hf3": {"Vzz_1e21_V_per_m2": -3.84, "asymmetry": 0.71, "Vzz_axis": "at 17° to its shortest bond (to Si)", "isotope": "177Hf", "quadrupole_coupling_size_MHz": 313, "highest_NQR_line_MHz": 63.6}, "Zr": {"Vzz_1e21_V_per_m2": -1.84, "asymmetry": 0.07, "isotope": "91Zr", "quadrupole_coupling_size_MHz": 7.81, "highest_NQR_line_MHz": 2.34}, "Si1": {"Vzz_1e21_V_per_m2": -1.82, "asymmetry": 0.13}, "Si2": {"Vzz_1e21_V_per_m2": -1.83, "asymmetry": 0.16}, "Si3": {"Vzz_1e21_V_per_m2": -1.78, "asymmetry": 0.19}, "Si4": {"Vzz_1e21_V_per_m2": -1.85, "asymmetry": 0.05}}}, "structure": {"cell": {"a": 5.249, "b": 3.778, "c": 6.902, "beta": 90.12}, "sites": [["Hf", "1a", 0, 0, 0], ["Hf", "1a", 0.2487, 0, 0.4987], ["Hf", "1b", 0.4992, 0.5, 0.1485], ["Zr", "1b", 0.748, 0.5, 0.6481], ["Si", "1a", 0.5118, 0, 0.8684], ["Si", "1a", 0.7352, 0, 0.365], ["Si", "1b", 0.0135, 0.5, 0.28], ["Si", "1b", 0.2353, 0.5, 0.7816]], "relaxed_in": "r²SCAN", "starting_structure": "a calculated one from the Open Quantum Materials Database"}, "ground_state": {"method": "r²SCAN", "program": "dft", "energy_above_hull_meV_per_atom": 1, "magnetic_order": "none"}, "notes_on_the_results": {"notes": ["At Zr, Si1, Si2, Si3 and Si4, a coarser mesh of k-points may change the gradient by up to a quarter, or by 0.04 × 10²¹ V/m² where it is small."]}, "run_times": {"this_property": ["r²SCAN single point with electric field gradients, 2 runs (8 atoms): 34 s (1,296 k-points) and 62 s (2,880 k-points) on 16 vCPUs (AMD EPYC)."]}}